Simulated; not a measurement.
{"formula": "Th3As2N2", "space_group": "C2/m", "property": "Bader charges", "method": {"name": "r²SCAN, with Bader's analysis of the density", "program": "our DFT code", "known_error": "In our tests on over 100 crystals, our DFT code's and VASP's mean charges of an element differed by 0.01 e in the median, and by about 0.3 e at most, in perchlorates, where our DFT code's match a calculation with all the electrons."}, "notes": ["Sites are numbered by element in the order of the structure's list, and are given only where an element's atoms differ by 0.05 e or more.", "A Bader charge is not an oxidation state: in a salt it's usually smaller, and in an alloy it also counts how the atoms share the space.", "Our own script averages the atoms' charges, and gives any maximum of the density on a bond between two like atoms of a non-metal or metalloid to those atoms.", "The values leave out spin–orbit coupling."], "values": {"mean_charges_e": {"Th": 2.23, "As": -1.6, "N": -1.75}, "charges_of_unlike_sites_e": {"Th1": 2.12, "Th2": 2.29}, "mean_basin_volumes_Å3": {"Th": 21.3, "As": 32.6, "N": 14.5}}, "structure": {"cell": {"a": 12.738, "b": 4.053, "c": 7.254, "beta": 122.36}, "sites": [["Th", "2a", 0, 0, 0], ["Th", "4i", 0.1921, 0, 0.746], ["As", "4i", 0.431, 0, 0.6554], ["N", "4i", 0.2048, 0, 0.0841]], "relaxed_in": "r²SCAN", "starting_structure": "a calculated one from the Alexandria database"}, "ground_state": {"method": "r²SCAN", "program": "our DFT code", "energy_above_hull_meV_per_atom": 0, "magnetic_order": "none"}, "notes_on_the_results": {"notes": ["The remaining notes are on the crystal's structure and ground state.", "At its size, the gap in r²SCAN is typically 20 to 40% too narrow, by our tests, and can be under half the real one."]}, "run_times": {"this_property": ["Our DFT code, r²SCAN single point with Bader charges (7 atoms, 240 k-points): 33 s on 4 vCPUs (Intel Xeon)."]}}